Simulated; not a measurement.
{"formula": "SrPdV2O8", "space_group": "P-3m1", "property": "band gap under pressure", "method": {"name": "r²SCAN, from cells of slightly less and more volume with the shape and atoms relaxed, at 0 K", "program": "dft", "known_error": "In our tests of r²SCAN on nine mostly stiff crystals without moments, the gap's dE/d ln V was on average 1.0 eV from the measured one and its dE/dP 7 meV per GPa, though a soft crystal's error per GPa can be many times that."}, "notes": ["The remaining notes are on the crystal's structure and ground state.", "In our tests on compounds of Rh, Ir, Pd, Pt or Au with oxygen or a halogen, the gap in r²SCAN was typically 30 to 50% narrower than HSE06's, which may itself be too wide."], "structure": {"cell": {"a": 5.498, "c": 6.756}, "sites": [["Sr", "1a", 0, 0, 0], ["Pd", "1b", 0, 0, 0.5], ["V", "2d", "1/3", "2/3", 0.2482], ["O", "2d", "1/3", "2/3", 0.0063], ["O", "6i", 0.1583, 0.8417, 0.3158]], "relaxed_in": "r²SCAN", "starting_structure": "a calculated one from the Alexandria database"}, "values": {"gap_slope_with_pressure_meV_per_GPa": 18.5, "gap_slope_with_log_volume_eV": -1.49, "least_direct_gap_slope_with_log_volume_eV": -2.44, "hydrostatic_bulk_modulus_GPa": 80.6}, "ground_state": {"method": "r²SCAN", "program": "dft", "energy_above_hull_meV_per_atom": 70, "band_gap_eV": 1.93, "magnetic_order": "none"}, "notes_on_the_results": {"notes": ["With 2% less and more volume (steps of 0.02 in ln V), and the shape and atoms relaxed, the pressure changes by +1.69 and −1.53 GPa, which is a bulk modulus of 80.6 GPa. Each 1% of volume changes a by 0.24% and c by 0.52%.", "The r²SCAN gap changes by +30 meV when squeezed and by −30 meV when stretched, so dE/d ln V is −1.49 eV and dE/dP is 18.5 meV per GPa.", "The least direct gap changes by +49 meV when squeezed and by −49 meV when stretched, so its dE/d ln V is −2.44 eV and its dE/dP is 30.4 meV per GPa."]}, "run_times": {"this_property": ["r²SCAN relaxation in a fixed cell, 5 runs (12 atoms, 288 k-points): from 8 s (1 step) to 12 s (4 steps) on 16 vCPUs (AMD EPYC), summing to 53 s.", "r²SCAN single point with band energies, 3 runs (12 atoms, bands at 45 k-points): from 12 s (4×4×4 k-mesh) to 15 s (72 k-points) on 4 vCPUs (AMD EPYC), summing to 41 s.", "Together these used 17 vCPU-minutes."]}}